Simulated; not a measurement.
{"formula": "EuIr2B2", "space_group": "Fddd", "property": "Mössbauer parameters", "of": {"nucleus": "193Ir"}, "method": {"name": "r²SCAN", "program": "dft", "known_error": "These runs use the DFT code's usual PAW data, as the ground state did."}, "notes": ["The hyperfine field rests on the calculated magnetic order, leaves out its orbital and dipolar parts, which can be as large, and isn't given as a value. It has hardly been tested at this nucleus, and may be several times off.", "Spin–orbit coupling is left out, which can move the gradients at and beside Eu and Ir. In our tests it moved some heavy elements' by next to nothing, and Bi's in Bi₂Se₃ by over half.", "The gradients are those of the magnetic state, whose order, uneven filling of the orbitals or slight distortion can give a site a gradient or an asymmetry that the structure's symmetry forbids.", "The remaining notes are on the crystal's structure and ground state.", "r²SCAN puts Eu's filled 4f levels too high, which narrows the gap of a compound of divalent Eu or closes it, and its volume can be 5% too small. It also binds trivalent Eu too weakly, by about 0.6 eV for each Eu atom beyond its usual error, in our test against measurement.", "r²SCAN can choose the wrong magnetic order in a metal."], "caution": "The crystal's structure or ground state is in some doubt; see the notes after the results.", "values": {"sites": {"Ir": {"isomer_shift_mm_per_s": 1.04, "quadrupole_splitting_mm_per_s": 4.64, "Vzz_1e21_V_per_m2": 29.9, "asymmetry": 0.16, "Vzz_axis": "at 68° to its shortest bond (to B)", "contact_hyperfine_field_T": null}}}, "structure": {"origin_choice": 2, "cell": {"a": 6.041, "b": 9.346, "c": 10.639}, "sites": [["Eu", "8a", 0.125, 0.125, 0.125], ["Ir", "16g", 0.125, 0.125, 0.4941], ["B", "16f", 0.125, 0.4483, 0.125]], "relaxed_in": "r²SCAN", "starting_structure": "a measured one from the Crystallography Open Database"}, "ground_state": {"method": "r²SCAN", "program": "dft", "energy_above_hull_meV_per_atom": 0, "magnetic_order": "ferromagnetic"}, "notes_on_the_results": {"notes": ["The parameters are for atoms at rest. Velocities are for the γ ray of 73 keV. The splitting has the sign of eQVzz, for the ground level's tabulated quadrupole moment Q of +751 mb (Stone, IAEA, INDC(NDS)-0833, 2021).", "At Ir the calculation gives a contact hyperfine field of −16.5 T, counted as positive along the crystal's net spin moment.", "By Löwdin's projections in the DFT code, Ir's d orbitals hold 7.83 electrons, and dxy + dx²−y² − (dxz + dyz)/2 − dz² is −0.33, with z along the axis of Vzz. These counts move charge from anions to cations, so they compare only between sites with like neighbours, and to about 0.03 electron. A positive imbalance makes Vzz more positive, but uneven p orbitals, which aren't counted, often outweigh it.", "The isomer shift is against Ir metal, from the density at the nucleus by a straight line that is fitted to the measured shifts of 7 sites. So few sites make the known error itself unsure, and five of them are complex ions, which we calculated in salts of our own choice.", "The remaining notes are on the crystal's structure and ground state.", "Spin–orbit coupling takes the ground state's density of states at the Fermi level from 0.36 to 0.61 per eV per atom. So large a change may come from a sharp peak, and is then unreliable."]}, "run_times": {"this_property": ["r²SCAN single point with electric field gradients (10 atoms, 2,880 k-points, spin-polarised): 85 s on 16 vCPUs (Intel Xeon).", "r²SCAN single point with electric field gradients on a coarser k-mesh as a check (10 atoms, 1,296 k-points, spin-polarised): 4.0 min on 4 vCPUs (Intel Xeon).", "r²SCAN single point (10 atoms, 576 k-points, spin-polarised): 29 s on 16 vCPUs (AMD EPYC).", "Together these used 47 vCPU-minutes."]}}